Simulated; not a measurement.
{"formula": "NbAu2", "space_group": "P6/mmm", "property": "surface energy and work function", "of": {"face": "(1 0 -1 0)", "termination": "Au, with Nb at 1.34 Å beneath it as cut"}, "method": {"name": "r²SCAN on a slab", "program": "dft", "known_error": "In our r²SCAN tests, work functions were 0.2 eV too low on average and up to 0.7 (37 faces of 16 crystals), and five elements' mean surface energies within 21% of measurement; compounds' are untested."}, "notes": ["The surface stress is rough: in our test on one face of a metal, it went from 0.8 to 1.9 N/m with the mesh and the thickness.", "The cut breaks 31.3 Nb–Au (3.02 Å) and 15.6 Au–Au (2.69 Å) bonds per nm², for the two new faces together.", "The slab is bare and stoichiometric. A learned potential (PET-OMat) chose its cut and starting positions, from which r²SCAN relaxed it. A reconstruction may have been missed, and no other thickness was tried.", "The values leave out spin–orbit coupling."], "caution": "The crystal's structure or ground state is in some doubt; see the notes after the results.", "structure": {"cell": {"a": 4.662, "c": 2.743}, "sites": [["Nb", "1a", 0, 0, 0], ["Au", "2d", "1/3", "2/3", 0.5]], "relaxed_in": "r²SCAN", "starting_structure": "a measured one from the Crystallography Open Database", "slab": {"atoms": 12, "thickness_A": 16.1, "surface_cell": {"a": 2.74, "b": 4.66, "gamma": 90.0}}}, "values": {"surface_energy_J_per_m2": 2.07, "work_function_eV": 5.32, "tensile_surface_stress_averaged_over_directions_N_per_m": 3.8, "outer_atoms_move_out_from_slab_middle_A": {"Au": 0.04}}, "ground_state": {"method": "r²SCAN", "program": "dft", "energy_above_hull_meV_per_atom": 0, "magnetic_order": "none"}, "notes_on_the_results": {"notes": ["The remaining notes are on the crystal's structure and ground state.", "Learned potentials relaxed some other structures of this formula and put them higher, and DFT didn't calculate them, so one may still be lower."]}, "run_times": {"this_property": ["The learned potential PET-OMat, screening and relaxations of candidate slabs, 4 runs (at most 112 atoms): from 21 s (1 face) to 80 s (11 faces) on 16 vCPUs (AMD EPYC), summing to 2.5 min.", "r²SCAN relaxation in a fixed cell, 4 runs (cell with vacuum): from 41 s (12 atoms, 112 k-points, 3 steps) to 4.8 min (36 atoms, 40 k-points, 5 steps) on 16 vCPUs, summing to 8.2 min.", "r²SCAN single point, 4 runs: from 14 s (6 atoms, 2,016 k-points) to 1.7 min (36 atoms, 84 k-points, cell with vacuum) on 16 vCPUs, summing to 3.0 min.", "r²SCAN single point, 4 runs: from 7 s (3 atoms, 3,456 k-points) to 99 s (18 atoms, 144 k-points, cell with vacuum) on 4 vCPUs, summing to 2.5 min.", "Together these used 3.8 vCPU-hours.", "These runs were for 4 cuts of its faces together."]}}